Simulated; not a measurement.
{"formula": "Yb2AmNbO6", "space_group": "Pc", "property": "electric field gradients and quadrupole couplings", "method": {"name": "r²SCAN", "program": "dft", "known_error": "In our tests on 74 crystals, none a known magnet or with a U, 83 quadrupole couplings lay typically 10% from the measured ones, but small ones can be far off, and in four salts with nearly degenerate d orbitals Fe's Mössbauer splittings were mostly 1.6 to 3 times too large."}, "notes": ["The gradients are for atoms at rest. Vzz is the tensor's principal value of largest size. A coupling is the size of eQVzz/h, for the isotope's tabulated quadrupole moment Q (Stone, IAEA, INDC(NDS)-0833, 2021). A site's number counts its element's sites in the structure's order.", "Spin–orbit coupling is left out, which can move the gradients at and beside Yb and Am. In our tests it moved some heavy elements' by next to nothing, and Bi's in Bi₂Se₃ by over half.", "The gradients are those of the magnetic state, whose order, uneven filling of the orbitals or slight distortion can give a site a gradient or an asymmetry that the structure's symmetry forbids. Where it makes a site's atoms differ, the largest is given. An NQR line leaves out the hyperfine field of that order, which would split it.", "The remaining notes are on the crystal's structure and ground state.", "One compound that might be among its lowest competing phases, Yb₅Am₁₁O₂₄ (structure by analogy, space group P1, with 40 atoms in its primitive cell), went uncalculated, so the energy above the hull may be too low.", "Nearly all the compounds of Am from which the hull is built are copies of like elements' compounds, so a missing competing phase is likelier than usual.", "r²SCAN binds trivalent Yb too weakly, by about 0.6 eV for each Yb atom beyond its usual error, and divalent YbCl₂ by 0.4, in our tests against measurement. It also puts Yb's filled 4f levels too high, which narrows the gap of a compound of divalent Yb or closes it.", "A partly filled 5f shell has several states in r²SCAN, and a calculation can end in one that is up to 0.1 eV per atom above the lowest, with another gap and another ranking of the magnetic orders. In our tests against measurement, r²SCAN bound trivalent americium too weakly, by about 0.8 eV for each Am atom, and tetravalent by 0.4. So it can make americium divalent where it really isn't.", "The ground state's moments on americium are the spins alone, without the orbital moments that spin–orbit coupling brings. In trivalent americium, the usual kind, the orbital moment cancels the spin, so americium may really have no moment.", "r²SCAN puts the filled 5f levels of americium too high and the empty ones too low, which can close a gap, and then makes its magnetic order unreliable.", "r²SCAN can give a metal moments that are too large, or that the real one lacks, and can choose the wrong order."], "caution": "Some of these results are doubtful; see the notes after them.", "values": {"sites": {"Yb1": {"Vzz_1e21_V_per_m2": null}, "Yb2": {"Vzz_1e21_V_per_m2": null}, "Am": {"Vzz_1e21_V_per_m2": null}, "Nb": {"Vzz_1e21_V_per_m2": -3.1, "asymmetry": 0.36, "Vzz_axis": "at 30° to its shortest bond (to O)", "isotope": "93Nb", "quadrupole_coupling_size_MHz": 24.0, "highest_NQR_line_MHz": 3.96}, "O1": {"Vzz_1e21_V_per_m2": 1.43, "asymmetry": 0.47, "isotope": "17O", "quadrupole_coupling_size_MHz": 0.886, "highest_NQR_line_MHz": 0.256}, "O2": {"Vzz_1e21_V_per_m2": 2.08, "asymmetry": 0.21, "isotope": "17O", "quadrupole_coupling_size_MHz": 1.28, "highest_NQR_line_MHz": 0.382}, "O3": {"Vzz_1e21_V_per_m2": -1.16, "asymmetry": 0.9, "isotope": "17O", "quadrupole_coupling_size_MHz": 0.719, "highest_NQR_line_MHz": 0.193}, "O4": {"Vzz_1e21_V_per_m2": -0.43, "asymmetry": 0.91, "isotope": "17O", "quadrupole_coupling_size_MHz": 0.263, "highest_NQR_line_MHz": 0.071}, "O5": {"Vzz_1e21_V_per_m2": -0.72, "asymmetry": 0.98, "isotope": "17O", "quadrupole_coupling_size_MHz": 0.444, "highest_NQR_line_MHz": 0.118}, "O6": {"Vzz_1e21_V_per_m2": 1.78, "asymmetry": 0.83, "isotope": "17O", "quadrupole_coupling_size_MHz": 1.1, "highest_NQR_line_MHz": 0.3}}}, "structure": {"cell": {"a": 5.623, "b": 5.865, "c": 9.868, "beta": 124.92}, "sites": [["Yb", "2a", 0, 0.1847, 0], ["Yb", "2a", 0.2257, 0.2543, 0.7491], ["Am", "2a", 0.4549, 0.303, 0.4963], ["Nb", "2a", 0.7224, 0.2519, 0.2466], ["O", "2a", 0.0576, 0.052, 0.3052], ["O", "2a", 0.3679, 0.4279, 0.187], ["O", "2a", 0.4631, 0.0251, 0.6802], ["O", "2a", 0.6223, 0.2876, 0.0158], ["O", "2a", 0.8514, 0.1996, 0.4817], ["O", "2a", 0.9584, 0.4581, 0.8148]], "relaxed_in": "r²SCAN", "starting_structure": "a guess, made by putting other elements into another crystal's structure, with its cell estimated from like compounds, by learned potentials and a fit to DFT's volumes"}, "ground_state": {"method": "r²SCAN", "program": "dft", "energy_above_hull_meV_per_atom": 21, "magnetic_order": "ferromagnetic"}, "notes_on_the_results": {"notes": ["In 10²¹ V/m², Vzz comes out as +13.9 (asymmetry 0.71) at Yb1, +5.54 (asymmetry 0.59) at Yb2 and −29.6 (asymmetry 0.59) at Am. That isn't given as a value, since the f shell may be partly filled, and this calculation can't be relied on for which of its orbitals are filled.", "By Löwdin's projections, Nb's d orbitals hold 3.09 electrons, and dxy + dx²−y² − (dxz + dyz)/2 − dz² is −0.08, with z along the axis of Vzz. These counts move charge from anions to cations, so they compare only between sites with like neighbours, and to about 0.03 electron. A positive imbalance makes Vzz more positive, but uneven p orbitals, which aren't counted, often outweigh it.", "At O1, O2, O3, O4, O5 and O6, a coarser mesh of k-points may change the gradient by up to a quarter, or by 0.04 × 10²¹ V/m² where it is small.", "Where the asymmetry is near 1, Vzz's sign and axis say little.", "The remaining notes are on the crystal's structure and ground state.", "With an open 4f shell on Yb, the crystal may really have a gap: in our tests r²SCAN left none in NaYbS₂, to which HSE06 gave 2.2 eV.", "Spin–orbit coupling takes the ground state's density of states at the Fermi level from 0.78 to 1.04 per eV per atom. So large a change may come from a sharp peak, and is then unreliable."]}, "run_times": {"this_property": ["r²SCAN single point with electric field gradients, with its SCF unconverged, 4 runs (20 atoms, spin-polarised): from 14 min (350 k-points) to 55 min (672 k-points) on 16 vCPUs (Intel Xeon), summing to 2.4 h.", "r²SCAN single point with electric field gradients, 2 runs (20 atoms, spin-polarised): 22 min (350 k-points) and 32 min (672 k-points) on 32 vCPUs (Intel Xeon).", "r²SCAN single point, with its SCF unconverged (20 atoms, 360 k-points, spin-polarised): 27 min on 16 vCPUs (Intel Xeon).", "r²SCAN single point (20 atoms, 360 k-points, spin-polarised): 20 min on 32 vCPUs (Intel Xeon).", "Together these used 85 vCPU-hours."]}}